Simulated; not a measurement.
{"formula": "Ba2ZrW2N6", "space_group": "R-3m", "property": "phonon spectrum", "method": {"name": "harmonic phonons by finite displacements in r²SCAN", "program": "Our DFT code for the forces and phonopy 4.13 for the interpolation, with our own scripts for the force constants and sums", "known_error": "In our tests of r²SCAN, 11 of 136 crystals with a measured structure had an imaginary mode, and in 7 crystals whose lowest mode was at 20i to 73i cm⁻¹, VASP's lay within 9 cm⁻¹ of it."}, "notes": ["The force constants are from frozen waves at 4 distinct wavevectors, on a superlattice that is at least 12 Å across.", "The LO–TO splitting is from Born charges and ε∞ found by perturbation theory in our DFT code with r²SCAN.", "The zone's boundary is listed only where a wave doubles the cell.", "The dispersion's lines are in the reciprocal axes of the conventional cell, and run from Γ up to the wave that doubles the primitive cell. A point with * is interpolated, which is least sure for the lowest branches, and can make a real mode imaginary. At ζ = 0 the longitudinal modes have their shift for that direction.", "A negative frequency is an imaginary one.", "Wavevectors q are in the reciprocal axes of the conventional cell.", "The values leave out spin–orbit coupling.", "The remaining notes are on the crystal's structure and ground state.", "The gap in r²SCAN is typically 20 to 30% too narrow, by our tests."], "caution": "Some of these results are doubtful; see the notes after them.", "values": {"has_imaginary_modes": true, "most_imaginary_frequency_cm-1": -76, "most_imaginary_at": "Γ", "highest_frequency_cm-1": 1050, "optical_frequencies_at_gamma_cm-1": [-76, -76, -75, 46, 51, 66, 66, 84, 84, 90, 117, 117, 139, 218, 239, 239, 246, 246, 288, 324, 324, 364, 364, 395, 802, 802, 822, 822, 991, 1045], "frequencies_at_zone_boundary_cm-1": {"q = (0, 1/2, 1)": [-60, 25, 45, 49, 62, 66, 68, 84, 95, 100, 112, 140, 148, 184, 186, 187, 200, 234, 249, 259, 271, 284, 288, 297, 343, 348, 390, 802, 826, 837, 973, 981, 1021], "q = (0, 0, 3/2)": [-38, -38, -31, -31, 34, 49, 54, 64, 66, 66, 83, 83, 105, 129, 144, 144, 230, 230, 237, 253, 253, 331, 331, 357, 357, 358, 407, 800, 800, 825, 825, 1012, 1050], "q = (1/2, 0, 1/2)": [-35, 29, 41, 42, 76, 80, 82, 84, 90, 99, 105, 123, 151, 170, 181, 184, 216, 235, 238, 248, 252, 291, 297, 307, 339, 371, 380, 799, 828, 830, 966, 1005, 1018]}, "dispersion_cm-1": {"(ζ, 0, 0)": {"ζ = 0": [-76, -76, -75, 0, 0, 0, 46, 51, 66, 84, 84, 90, 96, 117, 139, 150, 218, 239, 246, 246, 272, 288, 324, 343, 364, 364, 395, 802, 822, 822, 941, 991, 1045], "ζ = 3/4*": [-31, 13, 28, 40, 67, 70, 72, 74, 80, 84, 91, 113, 127, 135, 157, 168, 223, 227, 240, 254, 255, 308, 309, 342, 355, 370, 373, 799, 827, 830, 885, 1012, 1037], "ζ = 3/2": [-60, 25, 45, 49, 62, 66, 68, 84, 95, 100, 112, 140, 148, 184, 186, 187, 200, 234, 249, 259, 271, 284, 288, 297, 343, 348, 390, 802, 826, 837, 973, 981, 1021]}, "(ζ, ζ, 0)": {"ζ = 0": [-76, -76, -75, 0, 0, 0, 46, 51, 66, 84, 84, 90, 96, 117, 139, 150, 218, 239, 246, 246, 272, 288, 324, 343, 364, 364, 395, 802, 822, 822, 941, 991, 1045], "ζ = 1/3*": [27, 37, 57, 64, 72, 75, 85, 86, 99, 107, 118, 126, 146, 147, 180, 183, 230, 233, 242, 258, 260, 293, 302, 303, 344, 356, 364, 814, 814, 835, 989, 990, 1007], "ζ = 1/2": [-60, 25, 45, 49, 62, 66, 68, 84, 95, 100, 112, 140, 148, 184, 186, 187, 200, 234, 249, 259, 271, 284, 288, 297, 343, 348, 390, 802, 826, 837, 973, 981, 1021]}, "(0, 0, ζ)": {"ζ = 0": [-76, -76, -75, 0, 0, 0, 51, 66, 66, 84, 84, 90, 91, 117, 117, 142, 218, 239, 239, 246, 246, 324, 324, 364, 364, 382, 395, 802, 802, 822, 822, 1015, 1045], "ζ = 3/4*": [-65, -65, -58, 19, 19, 40, 62, 65, 65, 80, 83, 83, 90, 130, 130, 139, 227, 236, 236, 249, 249, 327, 327, 361, 361, 369, 403, 801, 801, 824, 824, 1013, 1047], "ζ = 3/2": [-38, -38, -31, -31, 34, 49, 54, 64, 66, 66, 83, 83, 105, 129, 144, 144, 230, 230, 237, 253, 253, 331, 331, 357, 357, 358, 407, 800, 800, 825, 825, 1012, 1050]}}, "density_of_states": {"bin_width_cm-1": 100, "percent_of_modes": [28, 18, 18, 15, 0, 0, 0, 0, 9, 4, 5], "percent_imaginary": 2.9}, "mean_frequency_cm-1": null, "zero_point_energy_meV_per_atom": null, "vibrational_entropy_J_per_K_mol_atoms": null, "isochoric_heat_capacity_J_per_K_mol_atoms": null}, "structure": {"cell": {"a": 6.132, "c": 18.207}, "sites": [["Ba", "6c", 0, 0, 0.2268], ["Zr", "3a", 0, 0, 0], ["W", "6c", 0, 0, 0.4266], ["N", "18h", 0.1653, 0.8347, 0.0726]], "relaxed_in": "r²SCAN", "starting_structure": "a calculated one from the Alexandria database"}, "ground_state": {"method": "r²SCAN", "program": "our DFT code", "energy_above_hull_meV_per_atom": 39, "magnetic_order": "none"}, "notes_on_the_results": {"notes": ["There are imaginary modes at 4 of the 4 wavevectors that were calculated. The lowest calculated mode is 76i cm⁻¹ at Γ. It has 51% of its kinetic energy on N and 44% on W. N moves furthest. So the crystal would distort at 0 K, unless zero-point motion prevents it. Heat can make such a structure stable, which harmonic phonons can't show.", "The optical frequencies at Γ are without the shift of the longitudinal modes, which takes none above the highest.", "The sums over the modes don't count as values, since they need every mode to be real. With every imaginary mode, which is 2.9% of all, taken as a real one of the same size, the sums over the zone give a mean frequency of 306 cm⁻¹, a zero-point energy of 57.0 meV per atom, and at 298 K an entropy of 30.4 and a heat capacity of 20.0 J/(K·mol of atoms). The lowest gap in the spectrum runs from 189 to 200 cm⁻¹."]}, "run_times": {"this_property": ["Our DFT code, r²SCAN single point, 13 runs (11 atoms, 128 k-points): 12 to 31 s each on 4 vCPUs (Intel Xeon), summing to 6.3 min.", "Our DFT code, r²SCAN single point, 27 runs (22 atoms, 64 k-points): 7 to 22 s each on 16 vCPUs, summing to 6.8 min.", "Our DFT code, r²SCAN DFPT permittivity and Born charges with their ground state (11 atoms, 108 k-points, further k-points of its own for the field's response): 7 s on 16 vCPUs (AMD EPYC).", "phonopy, phonon spectrum and thermal properties from given force constants (11 atoms): 2 s on 4 vCPUs (AMD EPYC).", "phonopy, phonon density of states from given force constants (11 atoms): 1 s on 4 vCPUs (AMD EPYC).", "phonopy, phonon dispersion from given force constants (11 atoms): 1 s on 4 vCPUs (AMD EPYC).", "Together these used 2.3 vCPU-hours."]}}